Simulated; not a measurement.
{"formula": "Cs2NaCrI6", "space_group": "P-3m1", "property": "magnetic ground state among collinear orders", "method": {"name": "r²SCAN+U+rVV10 (U = 1 eV on Cr)", "program": "dft", "known_error": "On oxides and halides with a U in our tests, it told rightly whether a magnet has a net moment or is an antiferromagnet in 158 of 184, missed measured ordered moments by 0.3 μB on average, and gave an order to 10 of 11 that really have none. Its competing phases and elements may have used any of our builds. Put on one zero, their energies agreed within 0.13 meV per atom in nine of ten, but about one magnetic run in fifty ended in another state."}, "notes": ["The moments are spins alone, and a site's is that within a sphere whose radius is about 0.4 of its atom's shortest bond.", "The values with spin–orbit coupling rest on a further run, with no atom moved and the spins started along c. All the others leave it out.", "In our tests on five chlorides and bromides, the gap in r²SCAN with a U was up to 1.5 eV too narrow."], "caution": "Some of these results are doubtful; see the notes after them.", "structure": {"cell": {"a": 8.075, "c": 7.194}, "sites": [["Cs", "2d", "1/3", "2/3", 0.2658], ["Na", "1a", 0, 0, 0], ["Cr", "1b", 0, 0, 0.5], ["I", "6i", 0.1642, 0.8358, 0.7183]], "relaxed_in": "r²SCAN+U+rVV10 (U = 1 eV on Cr)", "starting_structure": "a calculated one, made by putting other elements into a structure from the Materials Project or the Crystallography Open Database and relaxing it with the learned potential PET-OMat"}, "values": {"magnetic_order": "antiferromagnetic", "kind_of_order_is_decided_in_this_method": true, "net_moment_μB_per_formula_unit": 0.0, "site_moments_μB": {"Cr": [3.23, -3.23], "I": [0.05, -0.05]}, "with_spin_orbit": {"sizes_of_spin_moments_μB": {"Cr": 3.25}}, "without_it_on_the_same_k_points": {"sizes_of_spin_moments_μB": {"Cr": 3.23}}, "list_of_orders": [{"order": "the ground state's order (spins opposed in all of the Cr–Cr pairs at 7.19 Å and 2/3 at 8.08 Å)", "energy_meV_per_magnetic_atom": -5.4}, {"order": "spins opposed in none of the Cr–Cr pairs at 7.19 Å and 2/3 at 8.08 Å", "energy_meV_per_magnetic_atom": -5.4}, {"order": "parallel spins", "energy_meV_per_magnetic_atom": 0}, {"order": "spins opposed in all of the Cr–Cr pairs at 7.19 Å and none at 8.08 Å", "energy_meV_per_magnetic_atom": 0.1}]}, "ground_state": {"method": "r²SCAN+U+rVV10", "program": "dft", "energy_above_hull_meV_per_atom": 16}, "notes_on_the_results": {"notes": ["By their coarse meshes of k-points, the list's energies can be several meV off.", "Spins are opposed in all of the Cr–Cr pairs at 7.19 Å and in 2/3 at 8.08 Å. The spins form alternating (011) layers, 5.0 Å apart. With its spins parallel, the net moment is 3.00 μB per formula unit, which counts the spin outside the spheres too.", "This is the lowest state found from four collinear starts. The list's distances and energies, per Cr, are from rougher runs with fewer k-points, on the structure relaxed from parallel spins. With the full k-points, and relaxed only where that promised a gain, this state lies 5.3 meV per Cr below parallel spins. Relaxing this order promised next to no gain, so its structure is the one to which the parallel start relaxed."]}}